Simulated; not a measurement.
{"formula": "RuP4", "space_group": "P-1", "property": "relaxed structure and ground state", "method": {"name": "r²SCANh", "program": "dft", "in_general": "The crystal is relaxed with density functional theory in a plane-wave PAW code, using r²SCANh, a hybrid of r²SCAN with a tenth of exact exchange, with spin. DFT starts from a learned potential's guess (PET-MAD or PET-OMat) where that lies near the starting structure, and from the starting structure too where the guess goes far. A few collinear magnetic orders are tried wherever a moment survives, and the relaxation keeps the starting symmetry unless such an order lowers it. All this is at 0 K, for perfectly ordered crystals, without zero-point energy, spin–orbit coupling, a Hubbard U or long-range dispersion forces. Here r²SCAN relaxes each crystal first and searches its magnetic orders. r²SCANh then relaxes it again on a coarser k-mesh, and its energy is corrected to the usual mesh by the change that r²SCAN shows between the two. That leaves an error of about 2 meV per atom in an insulator, and up to 20 in a metal. Where both functionals give a crystal no moments and a gap of over 0.15 eV, and r²SCAN shows that the coarser mesh displaces its structure, that is corrected in the same way."}, "structure": {"cell": {"a": 4.718, "b": 7.151, "c": 7.525, "alpha": 111.11, "beta": 90.38, "gamma": 100.5}, "sites": [["Ru", "1a", 0, 0, 0], ["Ru", "2i", 0.0587, 0.6265, 0.329], ["P", "2i", 0.1789, 0.1614, 0.785], ["P", "2i", 0.2058, 0.704, 0.8756], ["P", "2i", 0.273, 0.4275, 0.451], ["P", "2i", 0.3413, 0.9141, 0.5627], ["P", "2i", 0.3915, 0.1693, 0.2319], ["P", "2i", 0.402, 0.6316, 0.0988]], "relaxed_in": "r²SCANh", "starting_structure": "a measured one from the Crystallography Open Database", "before_relaxation": {"space_group": "P-1", "cell": {"a": 4.713, "b": 7.145, "c": 7.519, "alpha": 111.08, "beta": 90.35, "gamma": 100.48}, "sites": [["Ru", "1a", 0, 0, 0], ["Ru", "2i", 0.0583, 0.6206, 0.3286], ["P", "2i", 0.178, 0.1622, 0.7852], ["P", "2i", 0.2048, 0.7039, 0.8751], ["P", "2i", 0.2729, 0.4271, 0.4511], ["P", "2i", 0.3405, 0.9144, 0.563], ["P", "2i", 0.3914, 0.1679, 0.2315], ["P", "2i", 0.4021, 0.6317, 0.099]]}}, "values": {"volume_Å3_per_atom": 15.48, "density_g_per_cm3": 4.83, "formation_energy_eV_per_atom": -0.584, "band_gap_eV": 1.88, "least_direct_gap_eV": 2.08, "magnetic_order": "none"}, "measured": ["Measured at an unlisted temperature: a = 4.713 Å, b = 7.145 Å, c = 7.519 Å, α = 111.08°, β = 90.35° and γ = 100.48° (Braun and Jeitschko, Zeitschrift für anorganische und allgemeine Chemie 445, 157, 1978; COD 1534314). The relaxed volume is 0.2% larger. In the measured cell, the relaxed fractional coordinates put every atom within 0.05 Å of its measured place."], "notes_on_the_results": {"notes": ["Relaxed RuP₄: space group P-1, 15 atoms in the primitive cell, 15.48 Å³ per atom, 4.83 g/cm³", "Neighbours: Ru1 and Ru2 have 6 P at 2.31 to 2.42 Å [RuP₆ octahedron, angles 78 to 99°]. P1, P2 and P3 have 2 P at 2.15 to 2.24 Å and 2 Ru at 2.31 to 2.42 Å. P4, P5 and P6 have 3 P at 2.15 to 2.29 Å and 1 Ru at 2.34 to 2.38 Å. The shortest Ru–Ru distance is 3.63 Å.", "Formation energy: −0.584 eV per atom, from hcp Ru (space group P6_3/mmc) and black P (space group Cmce; measured enthalpies usually start from red P or else from white P, which lies higher).", "Magnetism: no moments.", "r²SCAN had relaxed the crystal to 15.61 Å³ per atom.", "Band gap (r²SCANh): 1.88 eV, indirect, from a point near k = (−0.25, 0.38, 0.25) to a point near k = (−0.19, 0.06, 0.38). At their nearest, the two edges' k-points lie 0.28 Å⁻¹ apart. The least direct gap is 2.08 eV, at a point near k = (−0.23, 0.3, 0.22). On this structure r²SCAN's gap is 1.33 eV, and its least direct gap is 1.52 eV. Here k is in the reciprocal axes of the conventional cell."]}, "run_times": {"this_calculation": ["r²SCAN single point, 3 runs (15 atoms): from 6 s (180 k-points) to 19 s (288 k-points) on 16 vCPUs, summing to 34 s.", "r²SCAN single point (15 atoms, 36 k-points): 6 s on 4 vCPUs (AMD EPYC).", "r²SCAN relaxation (15 atoms, 45 k-points, 6 steps): 5 s on 16 vCPUs (AMD EPYC).", "r²SCANh relaxation (15 atoms, 36 k-points, 5 steps): 41 s on 16 vCPUs (AMD EPYC).", "r²SCAN single point with band energies, 3 runs (15 atoms, 45 k-points): from 6 s (bands at 45 k-points) to 11 s (bands at 186 k-points) on 16 vCPUs (Intel Xeon), summing to 24 s.", "r²SCANh single point with band energies (15 atoms, 72 k-points, bands at 9 k-points): 62 s on 16 vCPUs (Intel Xeon).", "Together these used 45 vCPU-minutes."]}}